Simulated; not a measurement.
{"formula": "CaMnOS", "space_group": "Pnma", "property": "band gap", "method": {"name": "HSE06, without phonons or spin–orbit coupling", "program": "dft", "known_error": "In our tests on 44 magnetic insulators of 3d metals, HSE06 missed the measured gap, mostly an edge of absorption, by 0.7 eV on average, and was usually too wide."}, "notes": ["Whether the gap is direct is judged in the zone of the magnetic cell, which is twice as large as the crystal's primitive cell and folds its bands.", "Excitations within a partly filled d shell can absorb light far below this gap.", "The remaining notes are on the crystal's structure and ground state.", "r²SCAN can choose the wrong magnetic order, or give one to a crystal that really has none."], "structure": {"cell": {"a": 5.754, "b": 3.765, "c": 13.37}, "sites": [["Ca", "4c", 0.2503, 0.25, 0.0856], ["Mn", "4c", 0.3421, 0.25, 0.8091], ["O", "4c", 0.1879, 0.25, 0.679], ["S", "4c", 0.257, 0.25, 0.4174]], "relaxed_in": "r²SCAN", "starting_structure": "a calculated one from the Open Quantum Materials Database"}, "values": {"band_gap_eV": 3.72, "gap_type": "direct", "least_direct_gap_eV": 3.72}, "ground_state": {"method": "r²SCAN", "program": "dft", "energy_above_hull_meV_per_atom": 0, "band_gap_eV": 2.69, "magnetic_order": "antiferromagnetic"}, "run_times": {"this_property": ["HSE06 single point with band energies (32 atoms, 16 k-points, bands at 5 k-points, spin-polarised): 41 s on 32 vCPUs (AMD EPYC)."]}}